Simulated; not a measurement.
{"formula": "Rb6AuBr2Cl3", "space_group": "C2/m", "property": "Mössbauer parameters", "of": {"nucleus": "197Au"}, "method": {"name": "r²SCAN+rVV10", "program": "dft", "known_error": "Those of linear gold(I) were 11 to 38% too small, and those of square-planar gold(III) up to 1.9 mm/s off, most of all where the measured one is near zero."}, "notes": ["Spin–orbit coupling is left out, which can move the gradients at and beside Au. In our tests it moved some heavy elements' by next to nothing, and Bi's in Bi₂Se₃ by over half.", "The line was fitted to shifts from −1.47 to +2.45 mm/s, so one outside that range may be further off.", "The remaining notes are on the crystal's structure and ground state.", "In our tests on compounds of Rh, Ir, Pd, Pt or Au with oxygen or a halogen, the gap in r²SCAN+rVV10 was typically 30 to 50% narrower than HSE06's, which may itself be too wide."], "structure": {"cell": {"a": 20.662, "b": 4.72, "c": 9.5, "beta": 103.52}, "sites": [["Rb", "4i", 0.1641, 0, 0.5895], ["Rb", "4i", 0.1697, 0, 0.0761], ["Rb", "4i", 0.4971, 0, 0.2585], ["Au", "2a", 0, 0, 0], ["Br", "4i", 0.3336, 0, 0.6675], ["Cl", "2c", 0, 0, 0.5], ["Cl", "4i", 0.3333, 0, 0.1674]], "relaxed_in": "r²SCAN+rVV10", "starting_structure": "a calculated one from the Alexandria database"}, "values": {"sites": {"Au": {"isomer_shift_mm_per_s": null, "quadrupole_splitting_mm_per_s": 0.17, "Vzz_1e21_V_per_m2": 1.6, "asymmetry": 0.23, "Vzz_axis": "at 55° to its shortest bond (to Rb)"}}}, "ground_state": {"method": "r²SCAN+rVV10", "program": "dft", "energy_above_hull_meV_per_atom": 27, "magnetic_order": "none"}, "notes_on_the_results": {"notes": ["The parameters are for atoms at rest. Velocities are for the γ ray of 77.3 keV. The splitting has the sign of eQVzz, for the ground level's tabulated quadrupole moment Q of +547 mb (Stone, IAEA, INDC(NDS)-0833, 2021).", "At Au the isomer shift comes out as +8.78 mm/s.", "By Löwdin's projections in the DFT code, Au's d orbitals hold 9.96 electrons, and dxy + dx²−y² − (dxz + dyz)/2 − dz² is 0.00, with z along the axis of Vzz. These counts move charge from anions to cations, so they compare only between sites with like neighbours, and to about 0.03 electron. A positive imbalance makes Vzz more positive, but uneven p orbitals, which aren't counted, often outweigh it.", "The isomer shift is against a source in Pt, from the density at the nucleus by a straight line that is fitted to the measured shifts of 12 sites. It misses those by nearly a fifth of their range, so the shift isn't given as a value."]}, "run_times": {"this_property": ["r²SCAN+rVV10 single point with electric field gradients (12 atoms, 96 k-points): 29 s on 4 vCPUs (Intel Xeon).", "r²SCAN+rVV10 single point (12 atoms, 96 k-points): 20 s on 16 vCPUs (Intel Xeon).", "Together these used 7.3 vCPU-minutes."]}}